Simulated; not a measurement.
{"material": "amorphous SiO₂/largely crystalline HfO₂ with an oxide layer of 75% Tc and 25% Ge", "family": "dipole layers between amorphous silica and largely crystalline hafnia", "design": {"dopant": "Ge", "codopant": "Tc", "share": 75}, "added_cations_1e14_per_cm2": {"Ge": 1.81, "Tc": 5.44}, "method": "Learned potentials made this structure. NEP89 quenched the two films, and PET-MAD relaxed them, and then, with every mass set to 25 u, melted the middle of the stack at 5000 K, held it at 3200 K for 4.5 ps, cooled it to 1400 K in 9 ps and then to 100 K, and relaxed it. r²SCAN at 500 eV (PAW, Γ point, dipole correction) then relaxed it for up to 12 steps, towards 0.12 eV/Å. Atoms tagged 0 stayed where the potentials put them, and those tagged 2 moved as one body. The undoped stacks' and crystalline oxides' values were calculated beforehand in the DFT code, with the same PAW files. A threshold shift is the vacuum step of a blank, which is the same stack with a layer of HfO₂, less this stack's. In trials with Tc alone, no chain of bonds joined the silica to the hafnia in 8 of 11 cells. The shift of such a cell is that of two separate faces with the oxide between them, and not of a bonded gate stack.", "check_against_measurements": "This method missed its check: for six elements, differences between mean shifts were 0.32 V off, where 0.25 was allowed and predicting no change gives 0.44. That supports a large change's direction, and not its size. The other quantities are unchecked. No measured shift was compared for Ge. No measured shift was compared for Tc.", "limits": "There is no silicon channel, gate metal or fixed charge, and the layer was put at the interface by hand. The potentials have no explicit long-range electrostatics. PET-MAD's energies favour large dipoles more than r²SCAN's do, so it probably exaggerates differences between layers. The slab's free faces can set its gap. The melt's height is fixed by an assumed volume for each oxide, which the added thickness mostly repeats.", "note": "This is one small glass. Its step scatters from glass to glass by 0.6 to 1.2 V, depending on the layer, so only the mean of many is a prediction. A state's shares are as the DFT code divides it among the atoms, and another division would give other shares.", "zero_of_the_shifts": "The blank only adds HfO₂ to HfO₂, which should shift nothing, yet its vacuum step lies 0.26 ± 0.05 V from that of the stack with no layer, for an unknown cause. So the zero of these shifts is unsure by about that much, and those from the blank were mostly more negative than the measured ones.", "left_out_of_the_mean_because": "the gap was under 0.2 eV", "r2SCAN": {"vacuum_step_hafnia_less_silica_eV": -1.075, "slab_gap_eV": 0.007, "highest_filled_state_shares": {"Si": 0.02, "O": 0.98, "Hf": 0.0, "Tc": 0.0, "Ge": 0.0}, "lowest_empty_state_shares": {"Si": 0.0, "O": 0.42, "Hf": 0.02, "Tc": 0.55, "Ge": 0.0}, "threshold_shift_V": -0.552, "largest_force_left_eV_per_angstrom": 0.613, "dopants": {"Ge": {"effective_coordination_number": 3.94, "oxygen_bond_angstrom": 1.77, "share_of_its_oxygens_on_Si": 0.17, "share_of_its_oxygens_on_Hf": 0.33}, "Tc": {"effective_coordination_number": 3.78, "oxygen_bond_angstrom": 1.732, "share_of_its_oxygens_on_Si": 0.08, "share_of_its_oxygens_on_Hf": 0.33}}, "Si_O_Si_bridges": 46, "oxygens_on_one_Si": 4, "O_O_bonds": 1}, "structure_from_the_learned_potentials": {"cell_angstrom": [10.5, 10.5, 32.0], "elements": "Si Si O O Si O O Si O Si Si Si O O O O Si Si O O O O Si O O O O O Si O Si O O O O O Si O Si O Si O O O O O O O O O Si O Si Si Si Si O Si O O O O O Si Si O O O O O O Si O O O O O O Hf O O O O O Hf O O Hf O Hf O O Hf O O O Hf Hf O Hf Hf O O Hf O O O O Hf Hf O Hf Hf Hf O O O O Hf O O O O O O O Hf O Hf Hf O O Hf O O O O Hf Hf Hf O Hf O O O O Tc Tc O Ge O Tc O O O O O Tc O O O O O Tc Tc O O O Ge O O O O O O O O", "tags": "100111101110010111010010101001011010100111000111111010001110000100111010112212212112222221111121121222211212222121211112221111112122212121211122111111111111111111111111111111111", "positions_angstrom": [[7.182, 4.038, 12.457], [10.06, 7.42, 6.566], [2.42, 7.739, 7.705], [3.671, 8.181, 10.057], [9.158, 0.607, 12.079], [0.83, 3.25, 9.957], [6.0, 5.741, 10.13], [6.4, 3.985, 7.113], [5.448, 0.104, 10.923], [2.474, 1.544, 13.599], [7.223, 1.288, 14.063], [7.18, 6.887, 6.26], [9.618, 8.591, 7.618], [3.63, 0.759, 12.835], [2.889, 2.609, 8.629], [0.721, 9.144, 9.874], [1.005, 2.249, 11.246], [7.345, 4.858, 9.8], [6.654, 5.325, 6.17], [2.841, 2.828, 17.757], [2.307, 5.9, 5.909], [6.117, 7.909, 5.53], [4.87, 5.251, 11.217], [0.992, 3.598, 7.103], [4.057, 4.166, 10.324], [8.722, 7.001, 5.701], [10.079, 7.255, 11.657], [6.251, 1.048, 8.677], [8.091, 9.01, 7.983], [5.66, 4.632, 12.504], [3.432, 8.661, 8.555], [1.758, 0.86, 10.796], [1.302, 0.57, 14.221], [0.709, 1.144, 8.55], [7.383, 3.624, 10.883], [4.889, 4.062, 7.682], [8.693, 6.443, 11.677], [2.571, 5.163, 8.384], [4.986, 8.916, 6.155], [1.918, 8.249, 12.022], [1.484, 0.024, 9.427], [10.122, 9.815, 12.065], [0.806, 8.001, 5.662], [0.138, 6.085, 7.327], [6.625, 2.439, 6.532], [6.011, 0.382, 13.536], [7.921, 0.814, 11.045], [8.349, 5.19, 12.698], [10.029, 1.934, 11.8], [8.561, 5.874, 10.161], [3.464, 7.911, 11.632], [2.778, 10.134, 8.548], [0.451, 8.608, 11.405], [1.266, 2.675, 8.438], [3.678, 4.028, 8.749], [6.469, 0.862, 7.052], [3.865, 6.359, 11.819], [4.929, 10.374, 12.445], [7.221, 2.831, 13.534], [7.447, 4.266, 8.312], [7.717, 10.283, 6.996], [4.834, 8.659, 7.761], [3.55, 8.438, 5.468], [6.796, 0.237, 10.022], [1.484, 5.181, 7.158], [7.299, 7.582, 7.746], [1.856, 2.662, 12.588], [7.615, 9.435, 9.458], [8.62, 0.64, 13.613], [5.354, 0.035, 6.127], [4.444, 8.831, 12.534], [2.321, 7.546, 6.09], [3.14, 7.204, 14.941], [5.36, 9.714, 20.476], [3.64, 4.453, 26.481], [6.085, 7.947, 26.529], [7.797, 0.969, 22.833], [6.404, 6.195, 24.716], [7.521, 0.947, 24.996], [0.626, 2.988, 16.183], [3.684, 6.192, 24.52], [2.556, 0.87, 22.75], [2.553, 8.049, 22.84], [8.938, 9.695, 24.52], [7.522, 4.446, 25.002], [8.892, 7.948, 26.477], [3.638, 0.948, 26.472], [2.273, 7.944, 24.998], [6.08, 0.943, 26.521], [1.36, 4.436, 21.089], [5.107, 8.033, 22.497], [5.393, 2.687, 20.851], [9.215, 9.723, 22.423], [7.808, 9.687, 20.943], [8.886, 0.949, 26.473], [6.934, 1.135, 18.766], [1.26, 7.956, 21.212], [10.186, 6.195, 26.106], [10.337, 7.878, 22.652], [2.273, 4.446, 25.003], [4.938, 9.693, 26.1], [6.403, 2.697, 24.714], [1.158, 9.696, 24.718], [6.686, 1.043, 21.098], [2.595, 2.736, 20.884], [6.084, 4.442, 26.532], [6.688, 4.634, 19.078], [8.932, 2.7, 24.52], [4.935, 6.194, 26.108], [2.27, 0.947, 25.001], [3.683, 2.703, 24.522], [9.186, 6.202, 22.427], [7.525, 7.945, 25.002], [3.972, 2.68, 22.356], [1.154, 6.195, 24.711], [10.298, 1.033, 22.623], [0.849, 8.224, 18.961], [7.81, 7.939, 22.86], [9.235, 2.765, 22.398], [8.89, 4.453, 26.478], [3.686, 9.693, 24.516], [1.153, 2.696, 24.711], [4.176, 0.748, 18.425], [5.361, 6.159, 20.885], [2.566, 4.44, 22.818], [5.071, 4.423, 22.658], [1.198, 1.1, 21.071], [4.104, 8.461, 18.175], [10.185, 9.695, 26.107], [3.962, 6.182, 22.379], [0.835, 7.943, 26.528], [0.829, 0.947, 26.53], [4.935, 2.696, 26.107], [2.543, 6.249, 20.955], [0.833, 4.443, 26.528], [10.383, 4.543, 22.531], [3.642, 7.946, 26.47], [3.967, 9.709, 22.465], [10.184, 2.696, 26.105], [6.54, 4.418, 21.206], [7.82, 4.444, 22.871], [6.648, 7.861, 21.116], [6.409, 9.694, 24.708], [8.932, 6.197, 24.52], [3.115, 2.295, 14.92], [0.26, 9.723, 21.072], [2.279, 3.267, 16.251], [7.03, 2.089, 17.309], [7.165, 1.205, 15.706], [0.873, 9.807, 18.033], [0.055, 6.326, 20.616], [1.531, 6.788, 15.128], [0.85, 6.627, 16.796], [7.405, 7.415, 12.173], [2.136, 9.709, 16.735], [2.616, 4.919, 15.988], [8.344, 3.103, 17.43], [6.009, 6.028, 18.25], [7.473, 8.762, 12.121], [5.649, 3.022, 17.162], [0.098, 2.77, 20.806], [5.136, 0.854, 22.499], [7.878, 2.717, 20.922], [4.032, 9.775, 19.187], [0.238, 6.351, 18.583], [6.534, 5.974, 16.661], [6.558, 7.563, 18.966], [2.83, 9.569, 20.658], [0.921, 9.889, 15.438], [7.856, 6.193, 20.966], [1.168, 0.634, 19.055], [10.158, 10.046, 16.713], [0.952, 5.69, 14.005], [9.12, 6.181, 18.296], [0.653, 8.358, 14.615], [4.342, 5.852, 18.212], [1.16, 4.866, 18.9]]}, "structure_after_r2SCAN": {"cell_angstrom": [10.5, 10.5, 32.0], "elements": "Si Si O O Si O O Si O Si Si Si O O O O Si Si O O O O Si O O O O O Si O Si O O O O O Si O Si O Si O O O O O O O O O Si O Si Si Si Si O Si O O O O O Si Si O O O O O O Si O O O O O O Hf O O O O O Hf O O Hf O Hf O O Hf O O O Hf Hf O Hf Hf O O Hf O O O O Hf Hf O Hf Hf Hf O O O O Hf O O O O O O O Hf O Hf Hf O O Hf O O O O Hf Hf Hf O Hf O O O O Tc Tc O Ge O Tc O O O O O Tc O O O O O Tc Tc O O O Ge O O O O O O O O", "tags": "100111101110010111010010101001011010100111000111111010001110000100111010112212212112222221111121121222211212222121211112221111112122212121211122111111111111111111111111111111111", "positions_angstrom": [[7.188, 4.171, 12.442], [10.06, 7.42, 6.566], [2.42, 7.739, 7.705], [3.696, 8.224, 10.056], [9.242, 0.73, 12.07], [0.807, 3.309, 9.897], [6.004, 5.765, 10.09], [6.4, 3.985, 7.113], [5.57, 0.212, 10.956], [2.658, 1.906, 13.475], [7.273, 1.436, 14.045], [7.18, 6.887, 6.26], [9.618, 8.591, 7.618], [3.75, 0.993, 12.765], [2.889, 2.609, 8.629], [0.728, 9.202, 9.886], [1.066, 2.365, 11.208], [7.365, 4.906, 9.781], [6.654, 5.325, 6.17], [3.463, 3.53, 17.501], [2.307, 5.9, 5.909], [6.117, 7.909, 5.53], [4.868, 5.315, 11.188], [0.992, 3.598, 7.103], [4.052, 4.213, 10.315], [8.722, 7.001, 5.701], [10.034, 7.387, 11.649], [6.251, 1.048, 8.677], [8.091, 9.01, 7.983], [5.645, 4.688, 12.473], [3.432, 8.661, 8.555], [1.796, 0.949, 10.778], [1.422, 1.064, 14.119], [0.709, 1.144, 8.55], [7.426, 3.703, 10.89], [4.889, 4.062, 7.682], [8.647, 6.592, 11.591], [2.571, 5.163, 8.384], [4.986, 8.916, 6.155], [1.934, 8.297, 12.008], [1.507, 0.062, 9.442], [10.208, 9.946, 12.084], [0.806, 8.001, 5.662], [0.138, 6.085, 7.327], [6.625, 2.439, 6.532], [6.062, 0.494, 13.583], [8.06, 0.899, 10.962], [8.274, 5.394, 12.659], [10.128, 2.058, 11.844], [8.576, 5.937, 10.104], [3.495, 8.002, 11.64], [2.778, 10.134, 8.548], [0.467, 8.696, 11.425], [1.266, 2.675, 8.438], [3.678, 4.028, 8.749], [6.469, 0.862, 7.052], [3.909, 6.449, 11.811], [4.998, 10.51, 12.454], [7.267, 2.974, 13.518], [7.447, 4.266, 8.312], [7.717, 10.283, 6.996], [4.834, 8.659, 7.761], [3.55, 8.438, 5.468], [6.88, 0.29, 10.018], [1.484, 5.181, 7.158], [7.299, 7.582, 7.746], [2.017, 2.938, 12.396], [7.648, 9.453, 9.465], [8.659, 0.784, 13.583], [5.354, 0.035, 6.127], [4.441, 8.995, 12.498], [2.321, 7.546, 6.09], [3.281, 7.626, 14.481], [5.788, 10.585, 20.252], [4.171, 5.35, 26.267], [6.616, 8.844, 26.315], [8.32, 1.857, 22.62], [6.936, 7.092, 24.503], [8.053, 1.844, 24.783], [1.057, 3.349, 16.231], [4.215, 7.089, 24.307], [3.073, 1.768, 22.569], [3.073, 8.954, 22.64], [9.47, 10.592, 24.306], [8.053, 5.343, 24.789], [9.424, 8.844, 26.264], [4.17, 1.845, 26.258], [2.804, 8.841, 24.784], [6.611, 1.839, 26.308], [1.865, 5.276, 20.887], [5.624, 8.917, 22.274], [5.888, 3.58, 20.626], [9.69, 10.604, 22.203], [8.259, 10.576, 20.733], [9.418, 1.846, 26.259], [7.382, 1.944, 18.631], [1.749, 8.846, 21.045], [10.718, 7.092, 25.892], [10.839, 8.766, 22.469], [2.804, 5.343, 24.789], [5.469, 10.59, 25.886], [6.935, 3.594, 24.5], [1.69, 10.592, 24.505], [7.173, 1.937, 20.903], [3.108, 3.591, 20.682], [6.615, 5.339, 26.318], [7.247, 5.499, 18.817], [9.463, 3.597, 24.306], [5.467, 7.09, 25.894], [2.801, 1.844, 24.787], [4.214, 3.6, 24.308], [9.682, 7.076, 22.212], [8.056, 8.842, 24.788], [4.484, 3.577, 22.148], [1.685, 7.091, 24.498], [10.821, 1.892, 22.425], [1.329, 9.01, 18.849], [8.311, 8.819, 22.627], [9.752, 3.629, 22.178], [9.422, 5.35, 26.264], [4.217, 10.59, 24.302], [1.684, 3.592, 24.497], [4.779, 1.354, 17.957], [5.852, 7.038, 20.651], [3.101, 5.318, 22.608], [5.597, 5.315, 22.435], [1.723, 1.935, 20.886], [4.299, 9.067, 18.264], [10.717, 10.591, 25.894], [4.472, 7.071, 22.158], [1.366, 8.84, 26.314], [1.36, 1.844, 26.316], [5.466, 3.592, 25.893], [3.023, 7.143, 20.783], [1.365, 5.34, 26.315], [10.885, 5.407, 22.324], [4.174, 8.843, 26.257], [4.488, 10.599, 22.259], [10.715, 3.593, 25.891], [7.042, 5.309, 20.967], [8.329, 5.345, 22.641], [7.134, 8.733, 20.872], [6.94, 10.591, 24.495], [9.464, 7.094, 24.306], [3.381, 2.749, 14.704], [0.688, 10.597, 20.825], [2.664, 3.774, 16.066], [7.405, 2.69, 17.069], [7.252, 1.484, 15.699], [1.332, 10.559, 17.913], [0.539, 7.188, 20.455], [1.716, 7.266, 14.988], [1.432, 7.347, 16.761], [7.314, 7.625, 11.767], [2.476, 10.336, 16.526], [2.796, 5.416, 15.623], [8.837, 3.519, 16.888], [6.699, 6.88, 17.876], [7.536, 8.86, 12.313], [6.168, 3.79, 16.893], [0.612, 3.602, 20.602], [5.654, 1.75, 22.302], [8.379, 3.591, 20.71], [4.44, 10.566, 18.968], [0.699, 7.141, 18.476], [7.425, 6.858, 16.367], [7.06, 8.419, 18.683], [3.28, 10.538, 20.529], [1.134, 10.385, 15.358], [8.358, 7.085, 20.731], [1.796, 1.424, 18.829], [10.489, 10.685, 16.71], [0.746, 6.213, 14.089], [9.624, 6.853, 18.098], [0.805, 8.868, 14.561], [5.057, 6.693, 17.615], [1.694, 5.666, 18.798]]}, "run_times": ["melt and quench of 2 cells with the learned potential PET-MAD, 64 runs (177 atoms): 2,318 to 9,558 s each on 4 vCPUs (AMD EPYC, Intel Xeon).", "r²SCAN relaxation, 124 runs (177 atoms): 171 to 2,116 s each on 16 vCPUs (AMD EPYC, Intel Xeon).", "HSE06 single point, 3 runs (177 atoms): 938 to 993 s each on 16 vCPUs (AMD EPYC)."]}